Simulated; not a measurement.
{"formula": "TaV2O6", "space_group": "Amm2", "property": "core-level shift in X-ray photoemission", "of": {"line": "V 2p", "reference": "vanadium, in space group 229"}, "method": {"name": "r²SCAN without a U or spin–orbit coupling, with a core electron taken out of one atom in a supercell of 72 atoms, and the valence electrons relaxed (ΔSCF). Our own script subtracts the reference crystal's result", "program": "VASP 6.6.1", "known_error": "Our only tests on magnets were ten lines of Fe, Co, Ni, NiO, Co₃Sn₂S₂, CuBi₂O₄ and VN (to which r²SCAN gives moments), of which divalent Cu's lay 1.5 eV below the measured one, and the others from 0.7 below to 0.4 above, while in ionic oxides without moments most lines were about 1 eV too high."}, "notes": ["Counted from the valence band's top, as the known error's measurements of such crystals are too, a shift tells as much of that top as of the atom's charge. Counted from the Fermi level, as most spectra are, the line would lie higher by up to that top's real distance from the conduction band. The top is r²SCAN's, whose error differs between kinds of state, so a small shift between two crystals with unlike tops may be the functional's.", "A positive shift is a higher binding energy than the reference's. The initial-state part is from the level's depth in the ground state, and the screening part is positive where the hole is screened less well than in the reference. Satellites, vibrations and surfaces are left out.", "The level's depth is from the crystal's own cell, and the screening part from two runs of the supercell with the same settings, with the hole and without. There the hole's atom is a species of its own, and the others may have softer PAW files.", "The reference was calculated at its measured structure.", "The remaining notes are on the crystal's structure and ground state.", "In our tests on oxides, the gap in r²SCAN with a U missed measured ones by 0.5 eV on average, and was about as often too wide as too narrow.", "r²SCAN+U can choose the wrong magnetic order, or give one to a crystal that really has none.", "With a U, an order of the d orbitals can distort a crystal far more than it really does."], "caution": "Some of these results are doubtful; see the notes after them.", "structure": {"cell": {"a": 9.049, "b": 6.5, "c": 6.526}, "sites": [["Ta", "2a", 0, 0, 0], ["Ta", "2b", 0.5, 0, 0.4671], ["V", "4c", 0.1658, 0, 0.4961], ["V", "4c", 0.3328, 0, 0.9718], ["O", "2a", 0, 0, 0.2915], ["O", "2a", 0, 0, 0.684], ["O", "4c", 0.3346, 0, 0.2878], ["O", "4c", 0.3391, 0, 0.697], ["O", "4e", 0.5, 0.195, 0.9948], ["O", "8f", 0.1686, 0.1967, 0.9867]], "relaxed_in": "r²SCAN+U (U = 1 eV on V)", "starting_structure": "a calculated one from the Alexandria database"}, "values": {"binding_energy_shift_eV": null, "counted_from": "the valence band's top", "reference_counted_from": "the Fermi level"}, "ground_state": {"method": "r²SCAN+U", "program": "our DFT code", "energy_above_hull_meV_per_atom": 7, "magnetic_order": "ferromagnetic"}, "notes_on_the_results": {"notes": ["Without any hole, VASP's electrons ended with other moments or a much narrower gap, and so not in the crystal's own state. These numbers are that other state's, and aren't counted as this crystal's values.", "These are the figures that aren't counted. V1: 512.68 eV, which is 0.58 higher than in vanadium: +0.98 from the level's depth in the ground state, and −0.40 from the screening of the hole. V2: 513.18 eV, which is 1.08 higher than in vanadium: +1.96 from the level's depth in the ground state, and −0.88 from the screening of the hole. Their mean over the atoms is 512.93 eV, which is 0.83 higher than in vanadium: +1.47 from the level's depth in the ground state, and −0.64 from the screening of the hole.", "The spins were started in the crystal's ferromagnetic order, but without its U. The reference, vanadium, is calculated with no moments allowed, so any shift includes what the moments themselves do. The calculated moment on V, if it is real, would split the line into a multiplet. That is left out, since the level is averaged over both spins, so a spectrum's tallest peak may lie elsewhere. The hole changes its atom's valence moment from 1.4 to 2.4 μB at V1 and from 1.0 to 2.2 μB at V2. A real line then has satellites, and this is the energy of its best screened part.", "The permittivity couldn't be calculated, so the supercell is left charged, with no correction for that. The energies may be too low by 0.1 to 0.3 eV.", "The remaining notes are on the crystal's structure and ground state.", "The crystal's relaxation began in space group P4_2/mnm with 18 atoms in the primitive cell, and didn't keep that symmetry."]}, "run_times": {"this_property": ["VASP, r²SCAN ground state with its core levels, 2 runs: 14 s (1 atom, 25×25×25 k-mesh) and 9.0 min (18 atoms, 196 k-points, spin-polarised) on 16 vCPUs (AMD EPYC).", "VASP, r²SCAN ΔSCF core-level binding energy from a ground state and a core-hole run, 3 runs: from 2.9 min (27 atoms, 4×4×4 k-mesh) to 29 min (72 atoms, 16 k-points, spin-polarised) on 16 vCPUs, summing to 57 min.", "Together these used 18 vCPU-hours.", "Its runs, timed or not, include those on its reference."]}}